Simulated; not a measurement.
{"material": "amorphous Si₇₆Ba₁₇B₇ oxide", "nominal_atomic_percent": {"B": 2.5, "Ba": 6.08, "O": 64.22, "Si": 27.19}, "how_its_cells_were_made": "The learned potential PET-MAD-S 1.6 cooled 6 melts of about 99 atoms (starting temperature 4300 to 4500 K) at 120 K/ps, with its pressure corrected to DFT's, to 45% of their starting temperature, and then to 300 K in a few ps. VASP, in r²SCAN+rVV10 without spin, then relaxed each glass's atoms and volume at 0 K. Springs kept the hot anions from pairing. So fast a quench leaves more disorder than a real glass has, and the composition may really crystallise or unmix.", "cell": "Number 1 of 6. One cell's values scatter about the glass's.", "atoms_in_the_cell": {"B": 2, "Ba": 6, "O": 63, "Si": 27}, "structure": {"method": "A learned potential's quench, last relaxed in r²SCAN+rVV10 by our DFT code.", "cubic_cell_side_angstrom": 11.525, "positions_angstrom": {"B": [[11.35, 0.33, 7.99], [6.56, 10.81, 11.36]], "Ba": [[1.39, 4.57, 4.46], [9.95, 7.26, 10.6], [10.65, 3.6, 8.97], [2.64, 1.0, 9.86], [3.6, 7.76, 3.57], [2.47, 5.68, 11.15]], "O": [[1.58, 10.99, 2.93], [8.67, 5.33, 9.46], [6.42, 4.9, 4.46], [11.43, 5.03, 10.96], [5.44, 4.8, 2.07], [5.73, 3.45, 7.27], [7.29, 3.1, 9.31], [7.78, 7.17, 0.42], [0.8, 10.26, 0.58], [2.07, 1.26, 4.9], [9.07, 1.59, 6.0], [5.48, 10.22, 7.06], [3.0, 9.66, 10.88], [1.34, 7.11, 4.65], [10.1, 11.03, 4.96], [8.09, 4.72, 2.17], [7.86, 10.82, 6.37], [5.04, 2.72, 3.78], [8.48, 7.19, 3.05], [5.79, 0.7, 5.37], [0.98, 7.9, 10.77], [5.34, 10.68, 10.73], [3.79, 5.12, 4.06], [6.32, 8.52, 2.27], [7.01, 0.5, 0.21], [1.01, 4.61, 7.31], [6.45, 0.63, 2.83], [1.17, 4.68, 1.78], [5.95, 5.37, 9.03], [11.39, 0.98, 1.82], [10.57, 8.5, 4.63], [3.54, 8.38, 6.58], [3.58, 4.87, 7.86], [5.55, 6.09, 6.6], [9.71, 4.05, 6.07], [6.44, 7.62, 4.66], [6.61, 1.0, 7.86], [4.68, 8.7, 9.07], [2.44, 2.41, 7.23], [7.3, 9.7, 0.11], [10.58, 10.1, 2.55], [0.05, 1.06, 9.06], [9.93, 5.39, 3.99], [8.17, 6.17, 5.95], [8.84, 1.29, 1.99], [4.75, 2.11, 9.39], [2.9, 10.28, 7.81], [0.87, 0.17, 7.01], [2.52, 10.19, 5.12], [10.32, 5.96, 1.52], [6.77, 4.77, 11.31], [6.72, 2.73, 1.34], [8.26, 9.56, 3.82], [10.75, 6.54, 6.23], [0.79, 8.75, 6.64], [10.13, 11.29, 7.63], [4.01, 0.24, 3.53], [0.07, 2.39, 6.01], [2.01, 3.56, 9.58], [5.19, 8.13, 0.01], [10.42, 3.33, 1.25], [2.41, 8.18, 1.46], [10.31, 2.56, 3.78]], "Si": [[7.25, 4.69, 9.77], [9.62, 5.59, 5.58], [5.33, 1.13, 3.89], [7.28, 1.27, 1.59], [6.02, 2.38, 8.52], [2.54, 11.46, 4.11], [1.75, 8.91, 0.21], [0.3, 10.95, 1.95], [0.16, 7.7, 5.51], [7.37, 8.25, 3.47], [4.53, 9.27, 10.59], [4.29, 9.36, 7.67], [9.87, 9.77, 3.97], [2.23, 9.45, 6.54], [6.79, 4.32, 1.3], [6.71, 8.26, 0.66], [10.12, 2.63, 5.38], [5.1, 4.36, 3.63], [1.4, 1.55, 6.35], [6.42, 11.49, 6.67], [5.18, 4.92, 7.68], [10.24, 2.05, 2.21], [2.24, 3.92, 8.03], [9.16, 5.82, 2.61], [6.63, 6.17, 5.43], [9.3, 11.52, 6.27], [11.31, 4.71, 1.0]]}}, "density": {"method": "The volume that VASP's r²SCAN+rVV10 gave after the learned potential's quench.", "known_error": "It was 4% from the measured density (root mean square) in 45 oxide glasses and dense films.", "g_per_cm3": 2.83}, "thermal_conductivity": {"method": "Calculated by the harmonic theory of Allen and Feldman, in r²SCAN+rVV10 without spin, by our plane-wave PAW DFT code. That relaxed the cell's atoms again at its volume, to 0.003 eV/Å, and found its force constants by perturbation theory, at 500 eV and Γ. They were interpolated to 4×4×4 wavevectors, with the long-ranged forces of the Born charges. A mode's diffusivity sums its couplings to the others by the heat flux, and we gave that sum's delta function a Gaussian's standard deviation of 1.4 meV, which is four spacings of the lower half of the modes. The modes have Bose–Einstein statistics, and the structure is frozen at every temperature. Anharmonicity, the long free paths of sound waves, any electrons' heat and a film's interfaces are left out.", "known_error": "It usually reads low, and it failed its check on films. For about 55 bulk oxide glasses at room temperature, it gave a median 0.8 of the measured value, and 0.65 to 1.1 for eight in ten. About a quarter of those were measured as diffusivities, which we multiplied by our own heat capacities. For 19 oxide and nitride films the median was 0.8 too, but that range was 0.5 to 1.6, and it predicted the changes between one laboratory's films no better than assuming none. In–Zn and In–Ga–Zn oxides read 0.45 to 0.75, and no oxide of Hf or Zr could be checked. Other temperatures are nearly unchecked, and the cold values can be much lower still, as Si₃N₄'s was at 100 K.", "cautions": ["Some of these results are doubtful; see the notes after them."], "at_300_k_w_per_m_k": 0.703, "along_x_y_and_z_at_300_k_w_per_m_k": [0.845, 0.629, 0.634], "by_temperature_w_per_m_k": {"100 K": 0.383, "150 K": 0.508, "200 K": 0.594, "250 K": 0.656, "300 K": 0.703, "400 K": 0.766, "500 K": 0.806, "600 K": 0.832}, "notes_on_the_results": {"cautions": ["In this cell, some interpolated modes away from Γ are imaginary, and are left out."]}}, "dielectric_response": {"method": "Perturbation theory in r²SCAN+rVV10 by our DFT code, on a shifted 2×2×2 mesh, with the ions' part from the harmonic modes at Γ. One soft mode can dominate that part in a cell.", "known_error": "These weren't themselves checked against measurements. In 356 oxide cells both constants were a median 2% above those of a method in VASP, whose static constant erred by about 25% against measured oxides. That one was 1.6 to 1.8 times too high for five of nine films with much La or Zr, and only 0.4 to 0.6 of the four highest measured constants, those of Nb₂O₅, SrTa₂O₆, LaLuO₃ and a bismuth borate.", "electronic_dielectric_constant": 2.32, "static_dielectric_constant": 5.79, "mean_born_charges_e": {"B": 2.1, "Ba": 2.53, "O": -1.66, "Si": 3.17}}, "run_times": ["r²SCAN+rVV10 relaxation, perturbation theory with a field and Allen–Feldman sums in our DFT code (98 atoms): 526 s on 16 vCPUs (AMD EPYC)."]}